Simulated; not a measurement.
{"formula": "Zn6InGa12", "space_group": "R-3m", "property": "plasma frequency and Fermi velocity", "method": {"name": "r²SCAN", "program": "The DFT code and BoltzTraP2 26.3.1", "known_error": "In our tests on 28 metals, its plasma frequencies missed the measured ones by 13% in the median and were mostly too high, most of all in the magnets Fe and FeSn, at 1.7 and 2.6 times the measured."}, "notes": ["BoltzTraP2 interpolated the bands from 10489 irreducible k-points. The sums over the Fermi surface are at 300 K, without spin–orbit coupling. The plasma frequency is Drude's, unscreened. All electrons are taken to have one mean free path λ, which isn't calculated. Correlations that make electrons heavier are left out."], "values": {"plasma_frequency_eV": 6.38, "rms_fermi_velocity_1e5_m_per_s": 8.68, "resistivity_times_mean_free_path_1e-16_ohm_m2": 11.2, "lowest_plasma_frequency_eV": 5.84, "highest_plasma_frequency_eV": 6.64, "resistivity_times_mean_free_path_along_best_axis_1e-16_ohm_m2": 10.5, "resistivity_times_mean_free_path_along_worst_axis_1e-16_ohm_m2": 12.9}, "structure": {"cell": {"a": 11.855, "c": 8.41}, "sites": [["Zn", "18h", 0.1281, 0.8719, 0.5678], ["In", "3a", 0, 0, 0], ["Ga", "18g", 0.3836, 0, 0.5], ["Ga", "18h", 0.0852, 0.9148, 0.267]], "relaxed_in": "r²SCAN", "starting_structure": "a calculated one from the Alexandria database"}, "ground_state": {"method": "r²SCAN", "program": "dft", "energy_above_hull_meV_per_atom": 102, "magnetic_order": "none"}, "notes_on_the_results": {"notes": ["The plasma frequency is 6.64 eV in the ab plane and 5.84 along c, with a root mean square of 6.38. On their own k-mesh, these sums have 0.37 states per eV and atom at the Fermi level.", "The resistivity times λ is 10.5 × 10⁻¹⁶ Ω m² in the ab plane and 12.9 along c, with a harmonic mean of 11.2."]}, "run_times": {"this_property": ["r²SCAN single point with band energies, 21 runs (19 atoms, 175 k-points): from 13 s (bands at 34 k-points) to 5.2 min (bands at 1,499 k-points) on 16 vCPUs, summing to 46 min.", "BoltzTraP2, band interpolation and Boltzmann transport, 5 runs (19 atoms): from 5 s (10 bands, 34 irreducible k-points) to 26 s (10 bands, 1,335 irreducible k-points) on 4 vCPUs (AMD EPYC), summing to 58 s.", "BoltzTraP2, band interpolation and Boltzmann transport, 2 runs (19 atoms, 10 bands): 57 s (3,548 irreducible k-points) and 8.2 min (10,489 irreducible k-points) on 32 vCPUs.", "Together these used 17 vCPU-hours."]}}